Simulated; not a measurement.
{"formula": "Li2PuAsN", "space_group": "I4/mcm", "property": "altermagnetism and spin splitting", "method": {"name": "r²SCAN", "program": "dft", "known_error": "Its classing of a given order agreed with a second analysis for all 137 antiferromagnets in our tests, so it is as sure as the calculated order and structure."}, "notes": ["In the calculated order, spins are opposed in half of the Pu–Pu pairs at 4.22 Å and in all at 4.39 Å. The real crystal's pattern can be another.", "The values leave out spin–orbit coupling.", "The remaining notes are on the crystal's structure and ground state.", "A partly filled 5f shell has several states in r²SCAN, and a calculation can end in one that is up to 0.1 eV per atom above the lowest, with another gap and another ranking of the magnetic orders.", "The moments on plutonium are the spins alone, without the orbital moment, which opposes the spin and is usually as large or larger. The real moments on plutonium, and their order, may be quite different, or they may vanish.", "r²SCAN puts the filled 5f levels of plutonium too high and the empty ones too low, so the real gap may be much wider than r²SCAN's.", "The ground state's two gaps alone don't show whether spin–orbit coupling has inverted the bands.", "With spin–orbit coupling a gap in r²SCAN is usually too narrow, unless the bands are inverted, so it needn't be nearer the real one than the gap without.", "r²SCAN can choose the wrong magnetic order, or give one to a crystal that really has none."], "caution": "The crystal's structure or ground state is in some doubt; see the notes after the results.", "values": {"is_altermagnet": false, "largest_spin_moment_within_a_sphere_μB": 3.77}, "structure": {"cell": {"a": 5.968, "c": 8.782}, "sites": [["Li", "8h", 0.1752, 0.6752, 0], ["Pu", "4a", 0, 0, 0.25], ["As", "4b", 0, 0.5, 0.25], ["N", "4c", 0, 0, 0]], "relaxed_in": "r²SCAN", "starting_structure": "a calculated one from the Alexandria database"}, "ground_state": {"method": "r²SCAN", "program": "dft", "energy_above_hull_meV_per_atom": 34, "magnetic_order": "antiferromagnetic"}, "notes_on_the_results": {"notes": ["It isn't an altermagnet, since a translation takes one spin's atoms to the other's, which makes the two spins' bands the same at every k-point. None of the orders that were searched is one.", "The remaining notes are on the crystal's structure and ground state.", "In its magnetic order, a distortion strains the crystal by up to 0.8% and shifts atoms by up to 0.01 Å, which is averaged out in the structure that is given."]}}